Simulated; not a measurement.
{"subject": "A step of wet etching: the In–P bond of In(OH)₂(H₂O)–PH₂, attacked in water by OH⁻, with 1 further water molecule", "context": "The cluster is a free molecule that stands for one site of InP, with no lattice to hold it. A metal starts with at most four neighbours here, fewer than it has in many solids, and so may react far more easily than its film. Its levels include its uptake of water, which is taken to be fast, so they aren't like for like with a nonmetal's. It can take up only the case's own few waters, which it shares with any second metal, so it may still have too few. The etchant is met in TMAH, KOH and ammonia baths. Clusters and etchants are crossed systematically, so this needn't be a workable etch, and one step's rate isn't a film's etch rate.", "cluster_smiles": "[OH][In:1]([OH])(<-[OH2])[PH2:2]", "etchant_smiles": "[OH-:3]", "numbered_atoms": "1 is the centre, 2 leaves it, and 3 or an atom like it attacks. Protons on N, O, S and halogens are free to move, so the names are of the starting forms.", "total_charge": -1, "method": {"search": "A learned potential (OrbMol-v2), with a correction for the solvent that we fitted to DFT, searched at random for the complexes, intermediates and saddles, with protons passing directly or by way of the other molecules. It kept only paths on which the named etchant breaks the named bond, though a water may bind the centre too, and which leave the cluster's other bonds whole. So an attack by another of the molecules, on another bond or on a capping group may be faster. Most of that search ran on a quicker network that we taught to copy the potential, which then refined the lowest. A second search tried more of the waters on each metal, and other ways of sharing them and their protons, at the minima and saddles of the likelier paths, and a third did so again at those that then seemed to decide the barrier. DFT converged those that seemed clearly lower, and ωB97M-V chose among them. B3LYP-D4 binds each of a metal's ligands about 10 kJ/mol more weakly than ωB97M-V. That, and its liking for H₃O⁺, were then allowed for in choosing those forms, the paths and the side wells. All structures are closed shells, so no path by way of radicals, or of the solid's own electrons and holes, was searched.", "structures_and_vibrations": "B3LYP-D4 in PySCF, in a C-PCM continuum of water with SMD's radii (but at least 2 Å for metals), then converged the lowest candidates, followed each saddle downhill to both its ends by relaxations in short steps, and gave the vibrations, by differences of its forces. Its basis is def2-SVP on H to F, and def2-TZVP on heavier atoms without the main groups' f functions, with diffuse functions on N, chalcogens and halogens. Every structure, vibration and energy here is from DFT or beyond. ", "energies": "Final energies are single points by PySCF, in the def2-TZVPD basis with density fitting, in SMD's continuum of water at 25 °C, with SMD18's radii for Br and I and at least 2 Å for each metal. Elements past Kr have def2's scalar-relativistic core potentials, and there is no other relativity, no spin–orbit coupling and no counterpoise correction. The second continuum is C-PCM, with 1.2 times the van der Waals radii (1.32 Å for H, and at least 2.4 Å for metals) and no surface tensions. The values in a vacuum are on the same structures. There most ions with two or more negative charges don't bind their last electrons, which only the basis holds in. CCSD(T) is a composite estimate of its basis limit in a vacuum, with ωB97M-V's solvation energy added: Hartree–Fock in quadruple zeta, MP2's correlation extrapolated from triple and quadruple zeta (both by PySCF), and Psi4's DLPNO-CCSD(T) less its local MP2 in triple zeta, with its normal cut-offs, but for a tight one on pairs and looser ones on triples. The bases are jun-cc-pV(n+d)Z for H, B to F and Al to Cl, cc-pwCVnZ for the d block, and aug-cc-pwCVnZ less its highest diffuse shell for the heavier p block, with core potentials from Cu on. The d block's outer cores and the heavier p block's d shells are correlated, and other cores are frozen. On 14 small reactions of ours, the local approximation was 0.014 eV (0.6% of their mean size) from canonical CCSD(T) on average, and at most 0.04 eV (3%), and bound every complex a little too weakly.", "charges_and_bond_orders": "Charges, Wiberg's bond orders (both in intrinsic atomic orbitals) and frontier levels are ωB97M-V's in SMD. Atoms are numbered by their lines in that point's own structure, and angles are in degrees.", "free_energies": "A free energy adds to each method's energy the zero-point and thermal terms of a rigid rotor and harmonic oscillator, with Grimme's free-rotor entropy for soft modes, at 1 mol/L. Each state is the lowest arrangement that was found for it, with no symmetry number or entropy of conformers, so values are for one bond. Changes of conformer and of hydrogen bonds, the moves of protons away from an intermediate's centre or within the reactants' and products' complexes, and a metal's uptake of water are all taken to be fast.", "barriers_and_rates": "The barrier is the largest rise in free energy along the path, from the separate reactants, their complex, or any intermediate that is reached before that rise's top. B3LYP-D4, with estimated thermal terms, judges which minima off the path are so reached. But where such a minimum seemed deep enough to raise the barrier, and its way in lay within about 30 kJ/mol of that top, ωB97M-V at 25 °C settles it for all methods. Every method's barrier is along the path that is lowest by ωB97M-V, which needn't be its own lowest. Rates are Eyring's, with no tunnelling or recrossing. The continuum is that of pure water at 25 °C at every temperature, which is a rough stand-in for a hot or concentrated bath, and its own entropy is counted in the energy. Bringing molecules together costs a gas's entropy here, so a barrier from the separate reactants probably grows too fast with temperature, by roughly 15 kJ/mol in 100 K, and these rates give no reliable activation energy."}, "known_errors": "These calculations missed their check against measurements, in every method. On 31 measured rates of molecules in water, ωB97M-V's barriers are 13 kJ/mol (17%) off on average, which is over a hundredfold in rate. It orders 49 of 53 clearly different pairs of molecules' rates rightly, but its differences are about as far off as the measured ones are large. Against 19 etch rates of Si, Ge and their compounds, each taken as one site's barrier, it's 27 kJ/mol (30%) off, and orders only 16 of 21 clear pairs rightly, so it doesn't predict selectivities. Its 22 activation energies are 30 kJ/mol (51%) too low on average. No molecule tested an oxidation, fluoride's attack on Si, or any bond of Si or Ge but Si–O, and nothing tested HfO₂, ZrO₂, a low-k film or any III–V compound but AlN. For metals, ωB97M-V's barriers are 15 kJ/mol (29%) too low on average for eight exchanges on dissolved Al and Ga. Against nine etch rates of metals' oxides they are 44 (54%) too low, and order only 8 of 14 clear pairs rightly. The continuum alone hydrates a small ion too weakly, so with few waters the separate reactants lie too high, by tens of kJ/mol where there are none, and the levels above them are too low. The barrier can still be much higher, with so little water to carry a proton or hydrate the group that leaves. Water's own path also runs in such a bath, so a barrier above water's doesn't mean that this etchant slows the step. In our own tests, three new searches in place of the one, with an earlier and less thorough way of following them up, moved 102 barriers by 4 kJ/mol (6%) on average, 13 of them by over 10, and by at most 26. Converging and vibrating the structures again in a triple-zeta basis on every atom moved 21 smaller cases' barriers by 1.2 kJ/mol (1.4%) on average, and by at most 4. The forces leave out the grid's response. Adding it, on a finer grid, moved 34 structures' free energies by 0.3 kJ/mol on average (0.4% of a typical barrier), and by at most 3.", "separate_reactants": {"about": "The zero of every level is the cluster alone at 1 mol/L, and the etchant together with its waters at 1 mol/L, each in the continuum. Its metal has taken up no more water there, so the other levels include any that it then binds.", "cluster": {"centre": "In2", "centre's_charge": 1.38, "centre's_neighbours": [{"atoms": "In2–P5", "group": "PH₂, which leaves", "length_ang": 2.504, "bond_order": 0.9, "charge": -0.27}, {"atoms": "In2–O1", "group": "OH", "length_ang": 2.073, "bond_order": 0.56, "charge": -1.01, "hydrogen_bonds_accepted": 0, "angle_from_the_leaving_atom": 126}, {"atoms": "In2–O3", "group": "OH", "length_ang": 2.071, "bond_order": 0.56, "charge": -1.01, "hydrogen_bonds_accepted": 0, "angle_from_the_leaving_atom": 129}, {"atoms": "In2–O4", "group": "OH₂", "length_ang": 2.327, "bond_order": 0.24, "charge": -0.73, "hydrogen_bonds_accepted": 0, "angle_from_the_leaving_atom": 102}], "highest_filled_eV": -9.118, "lowest_empty_eV": 0.24}, "etchant_with_its_waters": {"molecules": "OH⁻ + H₂O", "highest_filled_eV": -9.357}}, "mechanism": "hydrolysis, in which the metal's uptake of water isn't counted as a step of its own", "lowest_path_found": [{"point": "the reactants' complex", "molecules": "InH₅PO₃⁻ + 2 H₂O", "free_energy_at_25_C_kJ_per_mol": {"ωB97M-V": -53.3, "PBE0-D3(BJ)": -54.2, "r²SCAN-D4": -58.8, "LC-ωPBE-D3(BJ)": -50.1, "CCSD(T)": -56.8, "ωB97M-V in C-PCM": -84.9}, "energy_without_thermal_terms_by_ωB97M-V_kJ_per_mol": -116.8, "centre": "In2", "centre's_charge": 1.34, "centre's_neighbours": [{"atoms": "In2–P5", "group": "PH₂, which leaves", "length_ang": 2.521, "bond_order": 0.88, "charge": -0.3}, {"atoms": "In2–O1", "group": "OH", "length_ang": 2.109, "bond_order": 0.49, "charge": -0.97, "hydrogen_bonds_accepted": 1, "angle_from_the_leaving_atom": 120}, {"atoms": "In2–O3", "group": "OH", "length_ang": 2.124, "bond_order": 0.48, "charge": -0.99, "hydrogen_bonds_accepted": 1, "angle_from_the_leaving_atom": 116}, {"atoms": "In2–O4", "group": "OH", "length_ang": 2.119, "bond_order": 0.48, "charge": -0.99, "hydrogen_bonds_accepted": 1, "angle_from_the_leaving_atom": 121}]}, {"point": "saddle 1", "what": "Between the two ends of its descents, In2–P5 breaks.", "unstable_mode_per_cm": "96i", "that_mode_mostly_changes": ["In2–P5"], "free_energy_at_25_C_kJ_per_mol": {"ωB97M-V": 51.0, "PBE0-D3(BJ)": 58.8, "r²SCAN-D4": 45.1, "LC-ωPBE-D3(BJ)": 58.5, "CCSD(T)": 49.7, "ωB97M-V in C-PCM": 27.2}, "energy_without_thermal_terms_by_ωB97M-V_kJ_per_mol": -0.1, "centre": "In2", "centre's_charge": 1.5, "centre's_neighbours": [{"atoms": "In2–P5", "group": "PH₂, which leaves", "length_ang": 3.496, "bond_order": 0.19, "charge": -0.64}, {"atoms": "In2–O1", "group": "OH", "length_ang": 2.072, "bond_order": 0.56, "charge": -1.01, "hydrogen_bonds_accepted": 0, "angle_from_the_leaving_atom": 79}, {"atoms": "In2–O3", "group": "OH", "length_ang": 2.089, "bond_order": 0.54, "charge": -1.03, "hydrogen_bonds_accepted": 0, "angle_from_the_leaving_atom": 152}, {"atoms": "In2–O4", "group": "OH₂", "length_ang": 2.345, "bond_order": 0.23, "charge": -0.75, "hydrogen_bonds_accepted": 0, "angle_from_the_leaving_atom": 63}, {"atoms": "In2–O6", "group": "OH₂", "length_ang": 2.408, "bond_order": 0.21, "charge": -0.73, "hydrogen_bonds_accepted": 0, "angle_from_the_leaving_atom": 117}, {"atoms": "In2–O7", "group": "OH", "length_ang": 2.074, "bond_order": 0.56, "charge": -1.01, "hydrogen_bonds_accepted": 0, "angle_from_the_leaving_atom": 77}]}, {"point": "intermediate 1", "what": "an intermediate with the bond broken, and no new group other than water on the metal", "molecules": "InH₇O₅ + H₂P⁻", "free_energy_at_25_C_kJ_per_mol": {"ωB97M-V": 40.8, "PBE0-D3(BJ)": 47.4, "r²SCAN-D4": 34.6, "LC-ωPBE-D3(BJ)": 45.0, "CCSD(T)": 36.5, "ωB97M-V in C-PCM": 17.7}, "energy_without_thermal_terms_by_ωB97M-V_kJ_per_mol": -6.8, "centre": "In2", "centre's_charge": 1.57, "centre's_neighbours": [{"atoms": "In2–P5", "group": "PH₂, which leaves", "length_ang": 4.447, "bond_order": 0.04, "charge": -0.68}, {"atoms": "In2–O1", "group": "OH", "length_ang": 2.073, "bond_order": 0.56, "charge": -1.02, "hydrogen_bonds_accepted": 0, "angle_from_the_leaving_atom": 96}, {"atoms": "In2–O3", "group": "OH", "length_ang": 2.071, "bond_order": 0.56, "charge": -1.02, "hydrogen_bonds_accepted": 0, "angle_from_the_leaving_atom": 129}, {"atoms": "In2–O4", "group": "OH₂", "length_ang": 2.285, "bond_order": 0.28, "charge": -0.76, "hydrogen_bonds_accepted": 0, "angle_from_the_leaving_atom": 42}, {"atoms": "In2–O6", "group": "OH₂", "length_ang": 2.361, "bond_order": 0.22, "charge": -0.72, "hydrogen_bonds_accepted": 0, "angle_from_the_leaving_atom": 139}, {"atoms": "In2–O7", "group": "OH", "length_ang": 2.07, "bond_order": 0.56, "charge": -1.02, "hydrogen_bonds_accepted": 0, "angle_from_the_leaving_atom": 56}]}, {"point": "saddle 2", "what": "Between the two ends of its descents, H14 moves from O6 to P5.", "unstable_mode_per_cm": "1190i", "that_mode_mostly_changes": ["O6–H14", "P5–H14"], "free_energy_at_25_C_kJ_per_mol": {"ωB97M-V": 44.5, "PBE0-D3(BJ)": 47.8, "r²SCAN-D4": 29.7, "LC-ωPBE-D3(BJ)": 45.9, "CCSD(T)": 41.0, "ωB97M-V in C-PCM": 20.2}, "energy_without_thermal_terms_by_ωB97M-V_kJ_per_mol": 6.8, "centre": "In2", "centre's_charge": 1.56, "centre's_neighbours": [{"atoms": "In2–P5", "group": "PH₂, which leaves", "length_ang": 4.386, "bond_order": 0, "charge": -0.47}, {"atoms": "In2–O1", "group": "OH", "length_ang": 2.082, "bond_order": 0.55, "charge": -1.02, "hydrogen_bonds_accepted": 0, "angle_from_the_leaving_atom": 107}, {"atoms": "In2–O3", "group": "OH", "length_ang": 2.081, "bond_order": 0.55, "charge": -1.02, "hydrogen_bonds_accepted": 0, "angle_from_the_leaving_atom": 120}, {"atoms": "In2–O4", "group": "OH", "length_ang": 2.077, "bond_order": 0.55, "charge": -1.02, "hydrogen_bonds_accepted": 0, "angle_from_the_leaving_atom": 60}, {"atoms": "In2–O6", "group": "OH₂", "length_ang": 2.209, "bond_order": 0.35, "charge": -0.83, "hydrogen_bonds_accepted": 0, "angle_from_the_leaving_atom": 38}, {"atoms": "In2–O7", "group": "OH₂", "length_ang": 2.404, "bond_order": 0.2, "charge": -0.73, "hydrogen_bonds_accepted": 0, "angle_from_the_leaving_atom": 142}], "other_changing_bonds": [{"atoms": "P5–H14", "length_ang": 1.762, "bond_order": 0.51}, {"atoms": "O6–H14", "length_ang": 1.223, "bond_order": 0.41}]}, {"point": "the products' complex", "molecules": "InH₄O₄⁻ + H₃P + H₂O", "free_energy_at_25_C_kJ_per_mol": {"ωB97M-V": -26.6, "PBE0-D3(BJ)": -15.2, "r²SCAN-D4": -24.8, "LC-ωPBE-D3(BJ)": -27.9, "CCSD(T)": -31.0, "ωB97M-V in C-PCM": -50.9}, "energy_without_thermal_terms_by_ωB97M-V_kJ_per_mol": -66.8, "centre": "In2", "centre's_charge": 1.57, "centre's_neighbours": [{"atoms": "In2–P5", "group": "PH₃, which leaves", "length_ang": 3.991, "bond_order": 0.05, "charge": 0.05}, {"atoms": "In2–O1", "group": "OH", "length_ang": 2.07, "bond_order": 0.58, "charge": -1.01, "hydrogen_bonds_accepted": 0}, {"atoms": "In2–O3", "group": "OH", "length_ang": 2.094, "bond_order": 0.51, "charge": -0.98, "hydrogen_bonds_accepted": 1}, {"atoms": "In2–O4", "group": "OH", "length_ang": 2.075, "bond_order": 0.56, "charge": -1.02, "hydrogen_bonds_accepted": 0}, {"atoms": "In2–O7", "group": "OH", "length_ang": 2.098, "bond_order": 0.51, "charge": -0.98, "hydrogen_bonds_accepted": 1}], "imaginary_modes_counted_as_real_per_cm": ["5i"]}], "barrier": {"at_25_C_kJ_per_mol": {"ωB97M-V": 104.4, "PBE0-D3(BJ)": 113.0, "r²SCAN-D4": 103.9, "LC-ωPBE-D3(BJ)": 108.6, "CCSD(T)": 106.5, "ωB97M-V in C-PCM": 112.1}, "range_over_the_methods_kJ_per_mol": 9.1, "that_range_as_percent_of_ωB97M-V's_barrier": 9, "by_ωB97M-V_it_runs": "from the reactants' complex to saddle 1", "its_parts_by_ωB97M-V_kJ_per_mol": {"energy_in_a_vacuum": 160.4, "the_continuum": -43.7, "zero_point_energy": -9.0, "thermal_enthalpy": 3.0, "minus_T_times_entropy": -6.3}, "the_same_rise_by_the_structures'_B3LYP-D4_kJ_per_mol": 129.0}, "rates": [{"celsius": 25, "barrier_by_ωB97M-V_kJ_per_mol": 104.4, "log10_of_the_rate_per_second_with_1_mol_per_L_of_etchant": {"ωB97M-V": -5.5, "PBE0-D3(BJ)": -7.0, "r²SCAN-D4": -5.4, "LC-ωPBE-D3(BJ)": -6.2, "CCSD(T)": -5.9, "ωB97M-V in C-PCM": -6.8}}, {"celsius": 80, "barrier_by_ωB97M-V_kJ_per_mol": 103.2, "log10_of_the_rate_per_second_with_1_mol_per_L_of_etchant": {"ωB97M-V": -2.4, "PBE0-D3(BJ)": -3.7, "r²SCAN-D4": -2.3, "LC-ωPBE-D3(BJ)": -3.0, "CCSD(T)": -2.7, "ωB97M-V in C-PCM": -3.5}}], "another_path": {"mechanism": "hydrolysis, in which the metal's uptake of water isn't counted as a step of its own", "points": ["the reactants' complex", {"point": "saddle 3", "what": "Between the two ends of its descents, In2–O6 forms, H10 moves from O6 to O7 and H16 moves from O7 to P5.", "unstable_mode_per_cm": "482i", "that_mode_mostly_changes": ["O7–H16", "P5–H16"], "free_energy_at_25_C_kJ_per_mol": {"ωB97M-V": 68.3, "PBE0-D3(BJ)": 62.9, "r²SCAN-D4": 49.2, "LC-ωPBE-D3(BJ)": 57.5, "CCSD(T)": 69.3, "ωB97M-V in C-PCM": 48.8}, "energy_without_thermal_terms_by_ωB97M-V_kJ_per_mol": 25.4, "centre": "In2", "centre's_charge": 1.42, "centre's_neighbours": [{"atoms": "In2–P5", "group": "PH₃, which leaves", "length_ang": 2.587, "bond_order": 0.6, "charge": 0.05}, {"atoms": "In2–O1", "group": "OH", "length_ang": 2.134, "bond_order": 0.49, "charge": -1.05, "hydrogen_bonds_accepted": 0, "angle_from_the_leaving_atom": 97}, {"atoms": "In2–O3", "group": "OH", "length_ang": 2.094, "bond_order": 0.53, "charge": -1.03, "hydrogen_bonds_accepted": 0, "angle_from_the_leaving_atom": 120}, {"atoms": "In2–O4", "group": "OH", "length_ang": 2.09, "bond_order": 0.54, "charge": -1.03, "hydrogen_bonds_accepted": 0, "angle_from_the_leaving_atom": 117}, {"atoms": "In2–O6", "group": "OH₂", "length_ang": 2.442, "bond_order": 0.21, "charge": -0.8, "hydrogen_bonds_accepted": 0, "angle_from_the_leaving_atom": 82}], "other_changing_bonds": [{"atoms": "P5–H16", "length_ang": 1.515, "bond_order": 0.78}, {"atoms": "O6–H10", "length_ang": 1.045, "bond_order": 0.63}, {"atoms": "O7–H10", "length_ang": 1.508, "bond_order": 0.23}, {"atoms": "O7–H16", "length_ang": 1.552, "bond_order": 0.19}]}, {"point": "intermediate 2", "what": "an intermediate with the bond whole, and no new group other than water on the metal", "molecules": "InH₇PO₄⁻ + H₂O", "free_energy_at_25_C_kJ_per_mol": {"ωB97M-V": -12.0, "PBE0-D3(BJ)": -0.4, "r²SCAN-D4": -14.1, "LC-ωPBE-D3(BJ)": -13.5, "CCSD(T)": -14.6, "ωB97M-V in C-PCM": -38.8}, "energy_without_thermal_terms_by_ωB97M-V_kJ_per_mol": -61.0, "centre": "In2", "centre's_charge": 1.49, "centre's_neighbours": [{"atoms": "In2–P5", "group": "PH₃, which leaves", "length_ang": 2.98, "bond_order": 0.3, "charge": 0.15}, {"atoms": "In2–O1", "group": "OH", "length_ang": 2.091, "bond_order": 0.54, "charge": -1.02, "hydrogen_bonds_accepted": 0, "angle_from_the_leaving_atom": 80}, {"atoms": "In2–O3", "group": "OH", "length_ang": 2.091, "bond_order": 0.54, "charge": -1.02, "hydrogen_bonds_accepted": 0, "angle_from_the_leaving_atom": 79}, {"atoms": "In2–O4", "group": "OH", "length_ang": 2.137, "bond_order": 0.47, "charge": -0.99, "hydrogen_bonds_accepted": 1, "angle_from_the_leaving_atom": 176}, {"atoms": "In2–O7", "group": "OH", "length_ang": 2.106, "bond_order": 0.49, "charge": -0.99, "hydrogen_bonds_accepted": 1, "angle_from_the_leaving_atom": 85}]}, {"point": "saddle 4", "what": "Between the two ends of its descents, In2–P5 breaks.", "unstable_mode_per_cm": "24i", "that_mode_mostly_changes": ["In2–P5"], "free_energy_at_25_C_kJ_per_mol": {"ωB97M-V": -19.0, "PBE0-D3(BJ)": -5.0, "r²SCAN-D4": -17.8, "LC-ωPBE-D3(BJ)": -18.7, "CCSD(T)": -20.8, "ωB97M-V in C-PCM": -46.1}, "energy_without_thermal_terms_by_ωB97M-V_kJ_per_mol": -63.7, "note": "By ωB97M-V, with the thermal terms, it lies under a neighbouring minimum, and so is no barrier from that side.", "centre": "In2", "centre's_charge": 1.51, "centre's_neighbours": [{"atoms": "In2–P5", "group": "PH₃, which leaves", "length_ang": 3.285, "bond_order": 0.19, "charge": 0.11}, {"atoms": "In2–O1", "group": "OH", "length_ang": 2.077, "bond_order": 0.56, "charge": -1.01, "hydrogen_bonds_accepted": 0, "angle_from_the_leaving_atom": 81}, {"atoms": "In2–O3", "group": "OH", "length_ang": 2.097, "bond_order": 0.53, "charge": -1.03, "hydrogen_bonds_accepted": 0, "angle_from_the_leaving_atom": 177}, {"atoms": "In2–O4", "group": "OH", "length_ang": 2.1, "bond_order": 0.5, "charge": -0.99, "hydrogen_bonds_accepted": 1, "angle_from_the_leaving_atom": 76}, {"atoms": "In2–O6", "group": "OH", "length_ang": 2.098, "bond_order": 0.5, "charge": -0.98, "hydrogen_bonds_accepted": 1, "angle_from_the_leaving_atom": 74}], "other_imaginary_modes_counted_as_real_per_cm": ["10i"]}, "the products' complex"], "barrier_at_25_C_kJ_per_mol": {"ωB97M-V": 121.6, "PBE0-D3(BJ)": 117.1, "r²SCAN-D4": 108.0, "LC-ωPBE-D3(BJ)": 107.6, "CCSD(T)": 126.0, "ωB97M-V in C-PCM": 133.7}}, "a_third_path": {"mechanism": "hydrolysis, in which the metal's uptake of water isn't counted as a step of its own", "points": ["the reactants' complex", {"point": "saddle 5", "what": "Between the two ends of its descents, In2–O4 forms, In2–P5 breaks, H10 moves from O4 to O7 and H15 moves from O7 to P5.", "unstable_mode_per_cm": "471i", "that_mode_mostly_changes": ["O7–H15", "P5–H15"], "free_energy_at_25_C_kJ_per_mol": {"ωB97M-V": 69.5, "PBE0-D3(BJ)": 64.0, "r²SCAN-D4": 50.5, "LC-ωPBE-D3(BJ)": 58.6, "CCSD(T)": 70.2, "ωB97M-V in C-PCM": 50.0}, "energy_without_thermal_terms_by_ωB97M-V_kJ_per_mol": 25.4, "centre": "In2", "centre's_charge": 1.42, "centre's_neighbours": [{"atoms": "In2–P5", "group": "PH₃, which leaves", "length_ang": 2.591, "bond_order": 0.59, "charge": 0.04}, {"atoms": "In2–O1", "group": "OH", "length_ang": 2.089, "bond_order": 0.54, "charge": -1.03, "hydrogen_bonds_accepted": 0, "angle_from_the_leaving_atom": 119}, {"atoms": "In2–O3", "group": "OH", "length_ang": 2.091, "bond_order": 0.53, "charge": -1.03, "hydrogen_bonds_accepted": 0, "angle_from_the_leaving_atom": 114}, {"atoms": "In2–O4", "group": "OH₂", "length_ang": 2.454, "bond_order": 0.21, "charge": -0.8, "hydrogen_bonds_accepted": 0, "angle_from_the_leaving_atom": 81}, {"atoms": "In2–O6", "group": "OH", "length_ang": 2.131, "bond_order": 0.49, "charge": -1.05, "hydrogen_bonds_accepted": 0, "angle_from_the_leaving_atom": 103}], "other_changing_bonds": [{"atoms": "O4–H10", "length_ang": 1.044, "bond_order": 0.63}, {"atoms": "P5–H15", "length_ang": 1.514, "bond_order": 0.78}, {"atoms": "O7–H10", "length_ang": 1.512, "bond_order": 0.23}, {"atoms": "O7–H15", "length_ang": 1.555, "bond_order": 0.19}]}, "the products' complex"], "barrier_at_25_C_kJ_per_mol": {"ωB97M-V": 122.8, "PBE0-D3(BJ)": 118.2, "r²SCAN-D4": 109.3, "LC-ωPBE-D3(BJ)": 108.7, "CCSD(T)": 126.9, "ωB97M-V in C-PCM": 134.9}}, "net_reaction": {"about": "That bond's reaction with the neutral reagent, between separate molecules in the continuum with no explicit water, each at 1 mol/L but for water, which is pure. Against eight measured equilibria, ωB97M-V's net reactions are 28 kJ/mol (109%) too favourable for the four in which HF replaces a borate's OH, and 6 (47%) off on average for the rest.", "smiles": "O + [OH][In]([OH])(<-[OH2])[PH2] >> P + [OH][In]([OH])([OH])<-[OH2]", "free_energy_at_25_C_kJ_per_mol": {"ωB97M-V": 22.1, "PBE0-D3(BJ)": 33.1, "r²SCAN-D4": 24.9, "LC-ωPBE-D3(BJ)": 20.2, "CCSD(T)": 21.9, "ωB97M-V in C-PCM": 24.3}, "energy_without_thermal_terms_by_ωB97M-V_kJ_per_mol": 41.6}, "starts_in_the_search": 8779, "doubts": ["Some of these results are doubtful; see the notes after them."], "series": ["In(OH)₂(H₂O) bound to an element of group V, in which what changes is the group that leaves", "M(OH)₂(H₂O)–PH₂, in which what changes is the element M", "In(OH)₂(H₂O)–PH₂ with each etchant"], "structures_ang": {"the separate cluster": ["O -0.096 2.036 -0.997", "In -0.152 0.070 -0.342", "O -2.199 -0.235 -0.430", "O -0.206 0.541 1.936", "P 1.709 -1.598 -0.503", "H 0.818 2.290 -1.194", "H -2.398 -1.174 -0.298", "H -0.864 1.218 2.169", "H 0.638 0.872 2.288", "H 0.824 -2.685 -0.745", "H 1.926 -1.335 -1.884"], "the reactants' complex": ["O 1.030 0.804 1.606", "In -0.686 0.517 0.415", "O 0.114 1.036 -1.483", "O -0.523 -1.595 0.378", "P -2.857 1.629 1.053", "O 1.182 -1.456 -1.756", "O 3.004 -0.483 0.252", "H 1.202 1.750 1.724", "H -0.600 1.306 -2.080", "H -1.399 -1.990 0.253", "H 0.866 -0.523 -1.878", "H -3.617 0.866 0.122", "H -3.099 0.735 2.133", "H 0.579 -1.747 -1.027", "H 2.320 0.020 0.772", "H 2.486 -0.870 -0.485"], "saddle 1": ["O 1.626 -1.300 -0.326", "In -0.255 -0.432 -0.307", "O -1.418 -1.548 -1.635", "O 0.237 1.054 -2.053", "P 1.771 2.309 0.468", "O -0.719 -1.978 1.479", "O -1.539 0.833 0.720", "H 2.256 -0.633 -0.012", "H -1.820 -2.292 -1.161", "H -0.540 1.584 -2.302", "H 0.766 1.631 -1.420", "H 2.060 1.249 1.377", "H 0.704 2.825 1.263", "H -0.451 -2.889 1.275", "H -1.664 -2.035 1.700", "H -1.014 1.622 0.933"], "intermediate 1": ["O 1.267 -1.985 0.004", "In -0.439 -0.816 -0.124", "O -1.981 -1.462 -1.347", "O 0.395 0.668 -1.648", "P 1.656 3.107 -0.110", "O -1.355 -2.361 1.408", "O -0.782 0.687 1.258", "H 1.994 -1.524 -0.441", "H -2.003 -0.908 -2.142", "H 0.828 1.471 -1.153", "H 1.098 0.293 -2.207", "H 2.241 2.400 0.984", "H 0.523 3.523 0.655", "H -2.293 -2.197 1.599", "H -0.914 -2.342 2.274", "H -0.233 1.446 0.989"], "saddle 2": ["O 0.938 1.705 1.508", "In -0.275 0.183 0.768", "O -1.052 -1.209 2.104", "O -1.242 0.543 -1.035", "P 1.490 -1.181 -3.008", "O 1.361 -1.068 -0.029", "O -2.096 1.492 1.633", "H 1.861 1.480 1.322", "H -0.485 -1.994 2.104", "H -2.119 2.386 1.255", "H -0.710 0.129 -1.734", "H 0.088 -1.203 -3.274", "H 1.603 0.225 -3.220", "H 1.397 -1.123 -1.250", "H 1.272 -1.991 0.264", "H -2.031 1.628 2.592"], "the products' complex": ["O -0.120 -3.374 -1.225", "In -0.324 -1.413 -0.596", "O 0.323 -1.409 1.395", "O -2.274 -0.735 -0.797", "P -1.039 2.297 0.692", "O 2.438 0.267 0.743", "O 1.042 -0.188 -1.614", "H -0.194 -3.416 -2.191", "H -0.361 -1.004 1.950", "H 1.763 -0.298 1.189", "H -2.287 0.175 -0.455", "H -0.387 1.946 1.902", "H -1.393 3.605 1.114", "H 2.093 0.258 -0.182", "H 0.572 0.592 -1.948", "H 0.147 2.695 0.024"], "saddle 3": ["O 0.668 2.282 -1.946", "In 0.436 1.031 -0.233", "O -0.857 2.234 0.893", "O 2.453 0.989 0.315", "P -0.496 -1.043 -1.465", "O 0.112 -0.421 1.704", "O -0.538 -2.782 0.996", "H 1.096 3.111 -1.683", "H -1.077 3.016 0.365", "H -0.192 -1.395 1.475", "H 2.540 0.459 1.121", "H 0.273 -1.484 -2.557", "H -1.755 -0.833 -2.058", "H -0.597 -0.044 2.246", "H -1.452 -3.000 1.234", "H -0.613 -2.120 -0.406"], "intermediate 2": ["O -0.881 0.705 -1.933", "In 0.113 0.432 -0.115", "O -0.142 1.720 1.513", "O 2.062 1.050 -0.734", "P -2.669 -0.252 0.704", "O 3.112 -1.454 -0.579", "O 0.545 -1.567 0.385", "H -0.240 1.035 -2.582", "H 0.648 2.277 1.587", "H -2.914 -0.633 2.044", "H 2.411 1.690 -0.095", "H -3.344 -1.326 0.080", "H -3.703 0.707 0.592", "H 2.235 -1.750 -0.234", "H 2.924 -0.486 -0.686", "H -0.155 -2.148 0.051"], "saddle 4": ["O 0.781 0.160 2.566", "In 0.151 0.884 0.725", "O 0.080 2.945 1.105", "O 1.429 0.674 -0.929", "P 0.115 -2.333 0.061", "O -1.777 0.476 0.006", "O -0.781 0.338 -2.594", "H 0.900 -0.800 2.511", "H 0.597 3.142 1.901", "H 1.896 1.513 -1.066", "H -2.349 1.237 0.192", "H 1.257 -3.170 -0.006", "H -0.709 -3.261 0.747", "H -1.339 0.373 -1.781", "H 0.117 0.457 -2.202", "H -0.369 -2.635 -1.235"], "saddle 5": ["O 2.638 0.242 0.398", "In 0.920 -0.025 -0.760", "O 0.559 -1.843 -1.727", "O 0.264 -1.258 1.258", "P -1.225 1.303 -0.171", "O 1.684 1.013 -2.457", "O -1.934 -0.390 2.224", "H 3.269 0.773 -0.110", "H 0.200 -2.468 -1.080", "H -0.636 -0.949 1.686", "H 0.941 -1.121 1.937", "H -1.014 2.668 0.102", "H -2.172 1.355 -1.211", "H 0.992 1.072 -3.132", "H -1.818 0.609 1.038", "H -2.669 -0.981 2.003"]}, "notes_on_the_results": {"doubts": ["For saddle 4: the surface is so flat that the vibrations don't confirm it as a saddle."]}, "run_times": ["search by a learned potential (OrbMol-v2) plus a model of solvation, 5 runs (5 to 16 atoms): 34 to 1,019 s each on 16 vCPUs (AMD EPYC, Intel Xeon).", "convergence of saddles, with the descents to their ends, by B3LYP-D4 in C-PCM water, in PySCF, 7 runs (16 atoms): 424 to 1,772 s each on 4 vCPUs (AMD EPYC, Intel Xeon).", "relaxation of the lowest candidates by B3LYP-D4 in C-PCM water, in PySCF, 10 runs (3 to 16 atoms): 14 to 460 s each on 4 vCPUs (AMD EPYC, Intel Xeon).", "vibrations by B3LYP-D4 in C-PCM water, in PySCF, 11 runs (16 atoms): 171 to 279 s each on 16 vCPUs (AMD EPYC, Intel Xeon).", "def2-TZVPD single points in PySCF, in four functionals in SMD water, and in ωB97M-V also in C-PCM and a vacuum, 17 runs (3 to 16 atoms): 18 to 338 s each on 4 vCPUs (AMD EPYC, Intel Xeon).", "vibrations by B3LYP-D4 in C-PCM water, in PySCF, 5 runs (3 to 11 atoms): 7 to 196 s each on 4 vCPUs (AMD EPYC).", "search by a learned potential (OrbMol-v2) plus a model of solvation, 4 runs (3 to 10 atoms): 10 to 234 s each on 4 vCPUs (AMD EPYC)."]}